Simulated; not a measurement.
{"fragment": "Al(CH3)3", "formula": "AlC3H9", "face": "Ru(10-11)", "about": "Part of a network of reactions for the thermal atomic layer deposition of Ru on itself. The slab was cut from the crystal at rev-vdW-DF2's lattice (a = 2.711, c = 4.276 Å), and is 6.5 Å thick, with its lowest 50% of atoms held. In rev-vdW-DF2 its surface energy is 10% above that of the lowest face that was tried, (0001). In rev-vdW-DF2's tests of this slab with Cl, CO and an adatom, a finer k-mesh than the energies' moved an energy of adsorption by up to 0.02 eV (1.0%), a wider cell (where the site was the same) by 0.008 eV (0.4%), and more held layers by 0.09 eV (4.8%), where the percentages are of those energies' mean size.", "method": "Plane-wave PAW DFT. rev-vdW-DF2 made the structures and vibrations, from starts that learned potentials proposed, and r²SCAN+rVV10, optB88-vdW and RPBE are single points on those structures. optB88-vdW is close kin to rev-vdW-DF2, so their agreement shows little, and RPBE has no dispersion, so it binds large fragments too weakly. A star marks what is adsorbed. Each fragment is alone in its cell on a clean face, where a film that grows is crowded and rough. Energies are electronic, with no zero-point energy unless they say so. The slab is Ru56, with its lowest 28 atoms held, in a cell of 0.93 nm² by 25 Å, with a dipole correction. Its k-mesh is 2×2 shifted for structures and 3×3 for energies, which are extrapolated from a Gaussian smearing of 0.2 eV. Each energy had a search for lower electronic states. rev-vdW-DF2's also tested for a magnet, and the other methods have spin only where it found one. Free molecules and solids were relaxed in rev-vdW-DF2 too, in cells and meshes of their own, and each method has one cutoff for them and the slab. Atoms count as bonded within 1.22 times the sum of their covalent radii plus 0.1 Å, and hollows of different stacking aren't told apart. Wavenumbers are with the slab held still, so by the reduced mass the stretch of a bond to one of its atoms is too low, by up to about half where that atom is much the lighter.", "search": "The learned potential PET-MAD relaxed 112 starts, which were made by bringing the free molecule down onto the face, and as that could put its centre on the slab, 48 more that were docked. It then tried 64 changes to the lowest. Another learned potential relaxed 144 more starts. DFT relaxed 5 of the proposed structures.", "known_errors": ["Against 9 binding energies of H, O and small molecules on Ru, Rh and Ir, derived from measurements, the mean absolute error was 0.33 eV (29% of the mean size) in rev-vdW-DF2, 0.49 (43%) in r²SCAN+rVV10, 0.33 (29%) in optB88-vdW and 0.29 (25%) in RPBE. In rev-vdW-DF2, all of them were too strong. RPBE's error is mostly that of NH₃ and two alkanes, which it binds too weakly or not at all. In rev-vdW-DF2, 7 differences between them of over 0.2 eV (0.61 on average) were 25% off, and 100% had the right sign. So rev-vdW-DF2 missed our pass mark (0.2 eV and 25%, with differences under 50% off and 85% right in sign). Trends between faces are barely tested. No measured case had a halogen, a precursor or a large ligand, or was on Mo or a compound.", "In all 26 whole reactions that were checked against tabulated enthalpies (of metal halides, carbonyls and RuO₄), all four methods put the way from the gaseous precursor to the film too far uphill, by a mean 1.6 to 1.9 eV a molecule (47% to 57% of the mean size). Their spread doesn't show this error, and how it's shared among the steps is unknown.", "A random 75 early fragments were searched again, about three times as hard and from another seed. In rev-vdW-DF2 that found a state over 0.1 eV lower (3% of a mean formation energy) in 6 of them, by at most 0.8 eV. The larger ones among them had had about 50 to 65 starts on PET-MAD, where later ones have 112."], "adsorption_energy_eV": {"reaction": "Al(CH3)3(g) → Al(CH3)3*", "rev-vdW-DF2": -2.31, "r²SCAN+rVV10": -2.67, "optB88-vdW": -2.25, "RPBE": -1.08, "range": "1.59 eV, 77% of their mean size (0.42 eV without RPBE)", "signs": "agree"}, "formation_energy_eV": {"reaction": "Al(solid) + 3 CH4(g) → Al(CH3)3* + 1.5 H2(g)", "rev-vdW-DF2": -0.3, "r²SCAN+rVV10": -0.49, "optB88-vdW": -0.43, "RPBE": 1.03, "range": "1.52 eV, 270% of their mean size (0.19 eV without RPBE)", "signs": "differ, but only by RPBE's"}, "desorption": {"about": "Whole, by detailed balance with an ideal gas, assuming that every collision sticks with no barrier, on 15 sites a nm². It may react sooner. The adsorbate's atoms vibrate harmonically on a rigid slab, with imaginary modes and those under 50 cm⁻¹ raised to that, which understates the entropy of what is loosely bound.", "°C": [200, 300, 400], "rev-vdW-DF2_zero_point_change_on_adsorbing_eV": 0.03, "free_energy_of_adsorption_at_10_Pa_eV": {"rev-vdW-DF2": [-0.92, -0.64, -0.37], "r²SCAN+rVV10": [-1.29, -1.01, -0.73], "optB88-vdW": [-0.86, -0.58, -0.3], "RPBE": [0.31, 0.59, 0.87]}, "log10_rate_constant_per_s": {"rev-vdW-DF2": [-5.9, -1.7, 1.2], "r²SCAN+rVV10": [-9.7, -4.9, -1.6], "optB88-vdW": [-5.2, -1.2, 1.6], "RPBE": [7.3, 9.1, 10.4], "range": [17.0, 14.0, 12.0], "range_without_RPBE": [4.5, 3.7, 3.2]}}, "in_rev-vdW-DF2": {"bonded": "Al to 3 Ru; C to 1 Ru (×2)", "bonds_to_the_slab_Å": {"Al1–Ru(s)": [2.57, 2.58, 2.6], "C6–Ru(s)": [2.23], "C10–Ru(s)": [2.3]}, "own_bonds_Å": {"Al1–C2": 1.97, "Al1–C6": 2.29, "Al1–C10": 2.15}, "bader_charge_e": 0.44, "bader_charges_e": {"Al1": 2.13, "C2": -0.7, "C6": -0.46, "C10": -0.6}, "work_function_eV": {"clean": 5.2, "with_it": 4.62}, "d_band_centre_of_the_bonded_atoms_when_clean_eV": -1.38, "largest_move_of_a_slab_atom_Å": 0.14, "wavenumbers_cm-1": "65 79 91 114 121 127 158 164 201 223 242 299 397 402 473 611 619 640 662 675 684 1159 1170 1215 1358 1366 1382 1393 1398 1409 2814 2884 2923 2929 2936 2991 3000 3007 3007", "structure_Å": "Al1 0.00 0.00 1.98; C2 -1.25 -0.06 3.50; H3 -0.75 0.07 4.48; H4 -2.00 0.74 3.40; H5 -1.79 -1.02 3.52; C6 1.53 -1.67 2.29; H7 1.03 -1.30 3.22; H8 2.59 -1.42 2.40; H9 1.40 -2.76 2.39; C10 1.30 1.66 2.39; H11 1.69 0.94 3.15; H12 2.20 2.23 2.12; H13 0.59 2.34 2.89; Ru(s) -1.15 0.02 -0.31; Ru(s) 1.11 -1.38 0.12; Ru(s) 1.11 1.43 0.11"}, "doubts": ["Some of these results are doubtful; see the notes after them."], "notes_on_the_results": {"doubts": ["In DFT 3 of its 5 starts didn't stay whole, and the lowest of those became Al(CH3)* + 2 CH3*, so this minimum may be a high and short-lived one, whose energy is no guide to how strongly the face binds it."]}, "run_times": ["a search for a fragment's poses with the learned potential PET-MAD (69 atoms): 962 s on 16 vCPUs (AMD EPYC).", "relaxations with a learned potential, and not DFT (69 atoms): 32 s on one shared H100.", "rev-vdW-DF2 relaxation of a slab, 6 runs (56 to 69 atoms): 27 to 319 s each on 16 vCPUs (AMD EPYC, Intel Xeon).", "rev-vdW-DF2 single point on a slab, with a search for lower electronic states, 3 runs (56 to 69 atoms): 19 to 593 s each on 16 vCPUs (AMD EPYC, Intel Xeon).", "r²SCAN+rVV10 single point on a slab, with a search for lower electronic states, 2 runs (56 to 69 atoms): 107 to 143 s each on 16 vCPUs (AMD EPYC).", "optB88-vdW single point on a slab, with a search for lower electronic states, 2 runs (56 to 69 atoms): 68 to 130 s each on 16 vCPUs (Intel Xeon).", "RPBE single point on a slab, with a search for lower electronic states, 2 runs (56 to 69 atoms): 29 to 56 s each on 16 vCPUs (AMD EPYC, Intel Xeon).", "rev-vdW-DF2 force constants of an adsorbate by finite differences in the DFT code, 3 runs (69 atoms): 309 to 1,171 s each on 16 vCPUs (AMD EPYC, Intel Xeon)."]}